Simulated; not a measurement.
{"formula": "CaHCl", "space_group": "P4/nmm", "property": "band gap under pressure", "method": {"name": "r²SCAN, from cells of slightly less and more volume with the shape and atoms relaxed, at 0 K", "program": "dft", "known_error": "In our tests of r²SCAN on nine mostly stiff crystals without moments, the gap's dE/d ln V was on average 1.0 eV from the measured one and its dE/dP 7 meV per GPa, though a soft crystal's error per GPa can be many times that."}, "notes": ["The remaining notes are on the crystal's structure and ground state.", "The gap in r²SCAN is typically 20 to 30% too narrow, by our tests."], "caution": "Some of these results are doubtful; see the notes after them.", "values": {"gap_slope_with_pressure_meV_per_GPa": null, "gap_slope_with_log_volume_eV": null, "least_direct_gap_slope_with_log_volume_eV": null, "hydrostatic_bulk_modulus_GPa": 41.0}, "structure": {"origin_choice": 2, "cell": {"a": 3.806, "c": 6.914}, "sites": [["Ca", "2c", 0.25, 0.25, 0.1914], ["H", "2a", 0.75, 0.25, 0], ["Cl", "2c", 0.25, 0.25, 0.6532]], "relaxed_in": "r²SCAN", "starting_structure": "a calculated one from the Materials Project"}, "ground_state": {"method": "r²SCAN", "program": "dft", "energy_above_hull_meV_per_atom": 0, "band_gap_eV": 4.25, "magnetic_order": "none"}, "notes_on_the_results": {"notes": ["With 2% less and more volume (steps of 0.02 in ln V), and the shape and atoms relaxed, the pressure changes by +0.91 and −0.73 GPa, which is a bulk modulus of 41.0 GPa. Each 1% of volume changes a by 0.12% and c by 0.77%.", "The r²SCAN gap changes by 0 meV when squeezed and by +14 meV when stretched. Those make no single slope. The squeezed side alone gives a dE/d ln V of 0.00 eV and the stretched side 0.72, and neither counts as a result.", "The least direct gap changes by 0 meV when squeezed and by +14 meV when stretched. Those make no single slope. The squeezed side alone gives a dE/d ln V of 0.00 eV and the stretched side 0.72, and neither counts as a result."]}, "run_times": {"this_property": ["r²SCAN relaxation in a fixed cell, 7 runs (6 atoms, 384 k-points): from 7 s (1 step) to 13 s (4 steps) on 4 vCPUs (AMD EPYC), summing to 68 s.", "r²SCAN single point with band energies, 3 runs (6 atoms, 100 k-points): from 4 s to 5 s (both of those: bands at 44 k-points) on 4 vCPUs (AMD EPYC), summing to 14 s.", "Together these used 5.5 vCPU-minutes."]}}